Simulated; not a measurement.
{"formula": "Sc11Ir4In9", "space_group": "Cmmm", "property": "Bader charges", "method": {"name": "r²SCAN, with Bader's analysis of the density", "program": "our DFT code", "known_error": "In our tests on over 100 crystals, our DFT code's and VASP's mean charges of an element differed by 0.01 e in the median, and by about 0.3 e at most, in perchlorates, where our DFT code's match a calculation with all the electrons."}, "notes": ["Sites are numbered by element in the order of the structure's list, and are given only where an element's atoms differ by 0.05 e or more.", "A Bader charge is not an oxidation state: in a salt it's usually smaller, and in an alloy it also counts how the atoms share the space.", "Our own script averages the atoms' charges, and gives any maximum of the density on a bond between two like atoms of a non-metal or metalloid to those atoms.", "Electrons between the atoms, as in an electride, count as an atom's unless the density has a maximum there.", "The values leave out spin–orbit coupling."], "caution": "The crystal's structure or ground state is in some doubt; see the notes after the results.", "structure": {"cell": {"a": 14.153, "b": 21.196, "c": 3.31}, "sites": [["Sc", "2a", 0, 0, 0], ["Sc", "4g", 0.3122, 0, 0], ["Sc", "4i", 0, 0.1577, 0], ["Sc", "4i", 0, 0.3742, 0], ["Sc", "8p", 0.2441, 0.1708, 0], ["Ir", "8q", 0.1536, 0.3974, 0.5], ["In", "2c", 0.5, 0, 0.5], ["In", "8q", 0.1054, 0.2615, 0.5], ["In", "8q", 0.1454, 0.0717, 0.5]], "relaxed_in": "r²SCAN", "starting_structure": "a calculated one from the Alexandria database"}, "values": {"mean_charges_e": {"Sc": 1.47, "Ir": -2.0, "In": -0.9}, "charges_of_unlike_sites_e": {"Sc1": 1.35, "Sc2": 1.59, "Sc3": 1.3, "Sc4": 1.59, "Sc5": 1.46, "In1": -0.4, "In2": -0.96, "In3": -0.97}, "mean_basin_volumes_Å3": {"Sc": 12.1, "Ir": 26.8, "In": 28.5}}, "ground_state": {"method": "r²SCAN", "program": "our DFT code", "energy_above_hull_meV_per_atom": 2, "magnetic_order": "ferromagnetic", "kind_of_order_is_decided_in_this_method": false}, "notes_on_the_results": {"notes": ["The remaining notes are on the crystal's structure and ground state.", "The magnetic order is undecided, since the lowest states are too close to rank with confidence. DFT often gives a metal weak moments that the real one lacks, so this one's may not be real."]}, "run_times": {"this_property": ["Our DFT code, r²SCAN single point with Bader charges (24 atoms, 192 k-points, spin-polarised): 3.1 min on 16 vCPUs (Intel Xeon)."]}}